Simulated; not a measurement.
{"formula": "GaTe", "space_group": "C2/m", "property": "electric field gradients and quadrupole couplings", "method": {"name": "r²SCAN+rVV10", "program": "dft", "known_error": "In our tests on 74 crystals, 83 quadrupole couplings of various elements lay typically 10% from the measured ones, and within 25% four times in five, though small ones can be far off."}, "notes": ["The gradients are for atoms at rest. Vzz is the tensor's principal value of largest size. A coupling is the size of eQVzz/h, for the isotope's tabulated quadrupole moment Q (Stone, IAEA, INDC(NDS)-0833, 2021).", "Spin–orbit coupling is left out, which can move the gradients at and beside Te. In our tests it moved some heavy elements' by next to nothing, and Bi's in Bi₂Se₃ by over half.", "The remaining notes are on the crystal's structure and ground state.", "A crystal with this formula and space group has been made, but this one began from another, predicted structure, and needn't have the same arrangement of atoms.", "Without spin–orbit coupling, a narrow gap in r²SCAN+rVV10 of a compound of Sb, Te, Hg or Tl can be too wide as well as too narrow."], "caution": "Some of these results are doubtful; see the notes after them.", "structure": {"cell": {"a": 10.175, "b": 4.069, "c": 6.975, "beta": 114.9}, "sites": [["Ga", "4i", 0.129, 0, 0.047], ["Te", "4i", 0.2108, 0, 0.7238]], "relaxed_in": "r²SCAN+rVV10", "starting_structure": "a calculated one from the Alexandria database"}, "values": {"sites": {"Ga": {"Vzz_1e21_V_per_m2": -8.0, "asymmetry": 0.1, "Vzz_axis": "towards a neighbouring Ga", "isotope": "69Ga", "quadrupole_coupling_size_MHz": 33.1, "highest_NQR_line_MHz": 16.6}, "Te": {"Vzz_1e21_V_per_m2": -8.61, "asymmetry": 0.86}}}, "ground_state": {"method": "r²SCAN+rVV10", "program": "dft", "energy_above_hull_meV_per_atom": 89, "magnetic_order": "none"}, "notes_on_the_results": {"notes": ["By Löwdin's projections, Ga's p orbital along the axis of Vzz holds 0.74 electrons, and the two across it 0.56 each on average. These counts move charge from anions to cations, so they compare only between sites with like neighbours, and to about 0.03 electron. In our tests an imbalance of under 0.2 electron followed the gradient poorly.", "Where the asymmetry is near 1, Vzz's sign and axis say little.", "The remaining notes are on the crystal's structure and ground state.", "The crystal lies 89 meV per atom above another structure of this formula, a measured one (COD 2107252) in space group C2/m too but with its atoms arranged differently."]}, "run_times": {"this_property": ["r²SCAN+rVV10 single point with electric field gradients (4 atoms, 288 k-points): 13 s on 4 vCPUs (AMD EPYC).", "r²SCAN+rVV10 single point (4 atoms, 288 k-points): 15 s on 4 vCPUs (AMD EPYC).", "Together these used 1.9 vCPU-minutes."]}}